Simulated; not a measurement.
{"formula": "Cs2Sb", "space_group": "Pnma", "property": "spin–orbit splittings at the band edges", "method": {"name": "r²SCAN with spin–orbit coupling", "program": "dft", "known_error": "In our tests on 11 semiconductors with no atom heavier than tellurium, r²SCAN's split-off energies were typically 5% under the measured ones (in Carrier and Wei, arXiv:cond-mat/0403409), while its gaps are usually too narrow, and its spin splittings have had only one test against measurement (Sakano et al., arXiv:1205.3005)."}, "notes": ["The bands, and so the gap, were made self-consistent with spin–orbit coupling, with no atom moved.", "The crystal has an inversion, which with time reversal keeps every level twofold, so no band's spins are split.", "Coordinates of k are in the reciprocal axes of the conventional cell.", "The remaining notes are on the crystal's structure and ground state.", "Without spin–orbit coupling, a narrow gap in r²SCAN+rVV10 of a compound of Sb, Te, Hg or Tl can be too wide as well as too narrow."], "caution": "The crystal's structure or ground state is in some doubt; see the notes after the results.", "values": {"r²SCAN_gap_without_the_coupling_eV": 0.64, "r²SCAN_gap_with_the_coupling_eV": 0.58, "valence_top_at": "near k = (0.5, 0.29, 0)", "conduction_bottom_at": "Γ", "valence_spin_splitting_meV": 0, "valence_spin_splitting_coefficient_α_eV_Å": 0, "conduction_spin_splitting_meV": 0, "conduction_spin_splitting_coefficient_α_eV_Å": 0}, "structure": {"cell": {"a": 16.051, "b": 6.346, "c": 11.129}, "sites": [["Cs", "4c", 0.0048, 0.25, 0.1727], ["Cs", "4c", 0.207, 0.25, 0.9123], ["Cs", "4c", 0.255, 0.25, 0.245], ["Cs", "4c", 0.4416, 0.25, 0.918], ["Sb", "4c", 0.1665, 0.25, 0.569], ["Sb", "4c", 0.347, 0.25, 0.5959]], "relaxed_in": "r²SCAN+rVV10", "starting_structure": "a measured one from the Crystallography Open Database"}, "ground_state": {"method": "r²SCAN+rVV10", "program": "dft", "energy_above_hull_meV_per_atom": 0, "magnetic_order": "none"}, "notes_on_the_results": {"notes": ["Without the coupling, neither edge is a threefold level that lies clear of the other bands, so no split-off energy is given.", "The remaining notes are on the crystal's structure and ground state.", "Learned potentials relaxed some other structures of this formula and put them higher, and DFT didn't calculate them, so one may still be lower."]}, "run_times": {"this_property": ["r²SCAN single point (24 atoms, 8 k-points): 16 s on 4 vCPUs (AMD EPYC).", "r²SCAN single point (24 atoms, 36 k-points): 10 s on 16 vCPUs (AMD EPYC).", "r²SCAN single point with band energies, 3 runs (24 atoms, 24 k-points): from 12 s (bands at 10 k-points) to 26 s (bands at 55 k-points) on 16 vCPUs (AMD EPYC), summing to 51 s.", "r²SCAN+SOC single point with band energies (24 atoms, 16 k-points, with a search for the band edges over many further k-points): 38 s on 16 vCPUs (AMD EPYC).", "Together these used 27 vCPU-minutes."]}}